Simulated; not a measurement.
{"formula": "C18H14F6N2", "space_group": "P2_1/c", "property": "Bader charges", "method": {"name": "r²SCAN+rVV10, with Bader's analysis of the density", "program": "our DFT code", "known_error": "In our tests on over 100 crystals, our DFT code's and VASP's mean charges of an element differed by 0.01 e in the median, and by about 0.3 e at most, in perchlorates, where our DFT code's match a calculation with all the electrons."}, "notes": ["Sites are numbered by element in the order of the structure's list, and are given only where an element's atoms differ by 0.05 e or more.", "A Bader charge is not an oxidation state: in a salt it's usually smaller, and in an alloy it also counts how the atoms share the space.", "Our own script averages the atoms' charges, and gives any maximum of the density on a bond between two like atoms of a non-metal or metalloid to those atoms.", "The remaining notes are on the crystal's structure and ground state.", "In a crystal of molecules, the gap in r²SCAN+rVV10 was typically 35 to 45% narrower than by G₀W₀ in our tests."], "values": {"mean_charges_e": {"C": 0.32, "H": 0.07, "N": -1.29, "F": -0.68}, "charges_of_unlike_sites_e": {"C1": -0.02, "C2": -0.01, "C3": 0.0, "C4": -0.03, "C5": 0.42, "C6": -0.02, "C7": 1.81, "C8": -0.02, "C9": 0.75}, "mean_basin_volumes_Å3": {"C": 9.4, "H": 6.6, "N": 14.7, "F": 15.4}}, "structure": {"cell": {"a": 10.092, "b": 7.385, "c": 13.461, "beta": 129.04}, "sites": [["C", "4e", 0.0212, 0.0191, 0.2967], ["C", "4e", 0.0497, 0.722, 0.0677], ["C", "4e", 0.1164, 0.2129, 0.4748], ["C", "4e", 0.1437, 0.5271, 0.244], ["C", "4e", 0.1536, 0.1126, 0.4063], ["C", "4e", 0.1805, 0.6309, 0.1777], ["C", "4e", 0.2581, 0.1933, 0.0952], ["C", "4e", 0.3832, 0.6996, 0.0108], ["C", "4e", 0.416, 0.5162, 0.9847], ["H", "4e", 0.0502, 0.5587, 0.7441], ["H", "4e", 0.0753, 0.7002, 0.5133], ["H", "4e", 0.2435, 0.05, 0.8277], ["H", "4e", 0.3096, 0.6387, 0.2104], ["H", "4e", 0.2512, 0.7151, -0.0286], ["H", "4e", 0.4157, 0.6965, 0.4719], ["H", "4e", 0.467, 0.7221, 0.1139], ["N", "4e", 0.3162, 0.1205, 0.4422], ["F", "4e", 0.209, 0.125, 0.1602], ["F", "4e", 0.3237, 0.0528, 0.0738], ["F", "4e", 0.3913, 0.3052, 0.177]], "relaxed_in": "r²SCAN+rVV10", "starting_structure": "a measured one from the Crystallography Open Database"}, "ground_state": {"method": "r²SCAN+rVV10", "program": "our DFT code", "energy_above_hull_meV_per_atom": 297, "magnetic_order": "none"}, "notes_on_the_results": {"notes": ["The remaining notes are on the crystal's structure and ground state.", "Its volume ends 11% smaller and its cell's c ends 6% shorter than in the measured structure from which it began. The calculation leaves out thermal and zero-point expansion."]}, "run_times": {"this_property": ["Our DFT code, r²SCAN+rVV10 single point with Bader charges (80 atoms, 54 k-points): 59 s on 16 vCPUs (Intel Xeon)."]}}